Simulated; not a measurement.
{"title": "H₂O(g) → OH* + H*, at the two atoms of one dimer (bare Ge and bare Ge) on Ge(001)-2×1", "sort": "dissociative adsorption", "process": "epitaxy on Ge from the vapour, or its doping, pretreatment or contamination", "equation": "H₂O(g) → OH* + H*", "surface": "Ge(001)-2×1: rows of dimers, eight to a cell. It is clean. The site is the two atoms of one dimer (Ge and Ge), which are bare. In the equation, * marks a group on the surface.", "molecules": ["water"], "series": [{"series": "dissociative adsorption, as the reaction changes (crystal: Ge; face: (001)-2×1; cover of the other sites: none; at the two atoms of one dimer (bare Ge and bare Ge))", "what_changes": "the reaction", "here": "H₂O(g) → OH* + H*"}, {"series": "dissociative adsorption, as the crystal changes (reaction: H₂O(g) → OH* + H*; face: (001)-2×1; cover of the other sites: none; site: the two atoms of one dimer)", "what_changes": "the crystal", "here": "Ge, at the two atoms of one dimer (bare Ge and bare Ge)"}, {"series": "dissociative adsorption, as the face changes (reaction: H₂O(g) → OH* + H*; crystal: Ge; cover of the other sites: none)", "what_changes": "the face", "here": "(001)-2×1, at the two atoms of one dimer (bare Ge and bare Ge)"}, {"series": "dissociative adsorption, as the cover of the other sites changes (reaction: H₂O(g) → OH* + H*; crystal: Ge; face: (001)-2×1; at the two atoms of one dimer (bare Ge and bare Ge))", "what_changes": "the cover of the other sites", "here": "none"}, {"series": "dissociative adsorption, as the site changes (reaction: H₂O(g) → OH* + H*; crystal: Ge; face: (001)-2×1; cover of the other sites: none)", "what_changes": "the site", "here": "at the two atoms of one dimer (bare Ge and bare Ge)"}, {"series": "dissociative adsorption, as the site's atoms change (reaction: H₂O(g) → OH* + H*; crystal: Ge; face: (001)-2×1; cover of the other sites: none; site: the two atoms of one dimer)", "what_changes": "the site's atoms", "here": "at the two atoms of one dimer (bare Ge and bare Ge)"}], "method": {"slab": "The slab has 7 atomic layers, and was built at the bulk's r²SCAN+rVV10 lattice constants. Its lowest two layers are held, as is the underside's ending of H. The top's reconstruction and cover were chosen, and weren't tested against others. For this record DFT relaxed all but the 64 held atoms of the slab's 144 (Ge₁₁₂H₃₂), in a periodic cell of 16.00 by 16.00 Å at 90° (2.56 nm²) that is 25 Å high.", "dft": "Plane-wave PAW DFT in our DFT code, with a cutoff of 540 eV (around which the plane waves fade out), the single k-point (0.25, 0.25), Gaussian smearing of 0.02 eV and a dipole correction. Each gas is one molecule in a box, at the same cutoff. Structures were converged on r²SCAN+rVV10's own forces, to 0.03 eV/Å unless a doubt says otherwise, by our optimiser, in which a learned potential only chooses the next point. Each energy is then a single point with a search for lower electronic states, magnetic ones included. The values in HSE06-D3(BJ), rev-vdW-DF2 and RPBE are such single points on r²SCAN+rVV10's structures, and not those methods' own minima or saddles. RPBE has no dispersion term, so can put a state that dispersion binds, as it does a large adsorbed molecule, far too high.", "search": "Paths were searched with the potential PET-MAD (PET-MAD-S 1.6, learned from r²SCAN without spin), with D3(BJ) added. From 2 choices of reacting atoms it relaxed 202 poses with the bonds half made, tried to climb from 14 of them to saddles, and drove the bonds from 20 other starts, and found 30 paths, repeats included. Some of those tries were on this slab with its other bare atoms of group IV capped by H, since the potential can let them catch the fragments. A saddle from there was only a first guess on the bare slab. 2 of the lowest paths were then tried in DFT. The record gives one that runs downhill from the gas if there is one, and otherwise the lowest, preferring those without side reactions. Each saddle has a negative curvature in DFT, and was followed down on both sides. A lower path, or another reaction altogether, may exist. Any barrier between the gas and the path's start wasn't searched for in DFT.", "zero_point_terms": "They are harmonic, from the vibrations of 9 atoms at and around the reacting bonds, with all the others held. Each is for r²SCAN+rVV10's own states, and needn't suit a method whose value is between others.", "warnings": "The optimiser's points go through the program's interface for dynamics, which can warn of a trajectory's energy whenever the search jumps to an unrelated structure. A real change of electronic state at a given structure shows against its single point, and is then listed as a doubt."}, "known_errors": ["This sort of step missed our check against measurements. Against 3 measured activation energies of hydrides' and HCl's sticking on Si(001) and Ge(001), with zero-point terms added and the lowest of our mechanisms for each, r²SCAN+rVV10 was off by 0.33 eV on average (98% of their mean size), and too low in each. On the same structures the error was 0.26 eV (77%) in HSE06-D3(BJ), 0.21 eV (62%) in rev-vdW-DF2, 0.19 eV (57%) in RPBE. An apparent activation energy of sticking is only a rough measure of the saddle's energy from the gas.", "In 94 random steps of this kind, a second search with two to four times the tries found a path more than 0.1 eV lower, or one with no barrier, in 6, where barriers averaged 1.0 eV. Six slower ones hadn't ended, and neither search can find a mechanism that wasn't among its routes.", "On our structures, mostly of non-metals, VASP's single points repeated 133 of r²SCAN+rVV10's barriers to 0.008 eV on average (1% of their mean size), and 159 reaction energies to 0.012 eV (1%). A finer k-mesh moved such values by under 0.01 eV on average (under 1%), and by 0.17 eV at most.", "Energies are electronic ones, extrapolated to no smearing, with no zero-point, thermal or entropy terms and no spin–orbit coupling. They hold for this slab and coverage, and the slab's size wasn't varied for this case."], "reacting_bonds": {"site_and_mechanism": "OH goes to a surface Ge atom and H to the other", "bonds_to_form": ["O145–Ge11", "H146–Ge12"], "bonds_to_break": ["O145–H146"]}, "outcome": "One saddle was found on the path.", "values": [{"quantity": "barrier", "definition": "The energy of the saddle less that of the path's start.", "eV": {"r²SCAN+rVV10": 0.79, "HSE06-D3(BJ)": 0.94, "rev-vdW-DF2": 0.83, "RPBE": 0.91}, "agreement": "The slab's 3 methods with dispersion span 0.15 eV, or 19% of r²SCAN+rVV10's value.", "zero_point_term_to_add_eV": {"r²SCAN+rVV10": -0.16}}, {"quantity": "saddle's energy from the gas", "definition": "The energy of the saddle less that of the reactants apart. It's negative where the saddle lies below the gas's level.", "eV": {"r²SCAN+rVV10": 0.14, "HSE06-D3(BJ)": 0.37, "rev-vdW-DF2": 0.35, "RPBE": 0.72}, "agreement": "The slab's 3 methods with dispersion agree on the sign, and span 0.23 eV, or 164% of r²SCAN+rVV10's value. RPBE, without dispersion, has the same sign as r²SCAN+rVV10.", "zero_point_term_to_add_eV": {"r²SCAN+rVV10": -0.07}}, {"quantity": "reverse barrier", "definition": "The energy of the saddle less that of the path's end.", "eV": {"r²SCAN+rVV10": 1.41, "HSE06-D3(BJ)": 1.47, "rev-vdW-DF2": 1.24, "RPBE": 1.33}, "agreement": "The slab's 3 methods with dispersion span 0.23 eV, or 16% of r²SCAN+rVV10's value.", "zero_point_term_to_add_eV": {"r²SCAN+rVV10": -0.06}}, {"quantity": "adsorption energy", "definition": "The energy of the path's start less that of the reactants apart. It's negative where the gas binds, before it reacts. Only places near the reacting sites were searched.", "eV": {"r²SCAN+rVV10": -0.65, "HSE06-D3(BJ)": -0.57, "rev-vdW-DF2": -0.48, "RPBE": -0.19}, "agreement": "The slab's 3 methods with dispersion agree on the sign, and span 0.17 eV, or 26% of r²SCAN+rVV10's value. RPBE, without dispersion, has the same sign as r²SCAN+rVV10.", "zero_point_term_to_add_eV": {"r²SCAN+rVV10": 0.09}}, {"quantity": "reaction energy", "definition": "The energy of the path's end less that of the reactants apart. It's negative where the step releases energy. The product is the minimum in which this path ends, and may not be the lowest.", "eV": {"r²SCAN+rVV10": -1.27, "HSE06-D3(BJ)": -1.1, "rev-vdW-DF2": -0.89, "RPBE": -0.62}, "agreement": "The slab's 3 methods with dispersion agree on the sign, and span 0.38 eV, or 30% of r²SCAN+rVV10's value. RPBE, without dispersion, has the same sign as r²SCAN+rVV10.", "zero_point_term_to_add_eV": {"r²SCAN+rVV10": -0.01}}], "rate_constants": {"about": "log₁₀ of rates in s⁻¹ over one saddle at one site, by harmonic transition-state theory. Each takes its method's energies, and r²SCAN+rVV10's quantum vibrations of the atoms that the zero-point terms cover, with those under 50 cm⁻¹ raised to that. The spread is that of the methods with dispersion. It isn't the whole error, since tunnelling, other paths, anharmonic motion and the other atoms' entropy are left out. None is given where a barrier is too low for the theory, or from a molecule that the method binds by under 3kT. They haven't been checked against measurements, and aren't rates of growth or etching.", "tables": [{"of": "From the gas over the saddle. It's for a free site and an ideal gas at 1 Torr, and holds while adsorbed molecules mostly desorb again. None is given where they would mostly fill the site.", "rates": [{"celsius": 300, "log10_per_second": {"r²SCAN+rVV10": 1.4, "HSE06-D3(BJ)": -0.6, "rev-vdW-DF2": -0.5, "RPBE": -3.7}, "spread_in_decades": 2.0}, {"celsius": 400, "log10_per_second": {"r²SCAN+rVV10": 1.5, "HSE06-D3(BJ)": -0.2, "rev-vdW-DF2": -0.1, "RPBE": -2.8}, "spread_in_decades": 1.7}, {"celsius": 500, "log10_per_second": {"r²SCAN+rVV10": 1.6, "HSE06-D3(BJ)": 0.2, "rev-vdW-DF2": 0.2, "RPBE": -2.1}, "spread_in_decades": 1.4}]}, {"of": "From the path's start over the saddle. The molecule can desorb instead, so this doesn't rank gases by how readily they react.", "rates": [{"celsius": 300, "log10_per_second": {"r²SCAN+rVV10": 6.4, "HSE06-D3(BJ)": 5.1, "rev-vdW-DF2": 6.0, "RPBE": null}, "spread_in_decades": 1.3}, {"celsius": 400, "log10_per_second": {"r²SCAN+rVV10": 7.2, "HSE06-D3(BJ)": 6.1, "rev-vdW-DF2": 6.9, "RPBE": null}, "spread_in_decades": 1.1}, {"celsius": 500, "log10_per_second": {"r²SCAN+rVV10": 7.9, "HSE06-D3(BJ)": 6.9, "rev-vdW-DF2": 7.6, "RPBE": null}, "spread_in_decades": 1.0}]}, {"of": "Backwards from the path's end over the saddle.", "rates": [{"celsius": 300, "log10_per_second": {"r²SCAN+rVV10": 0.7, "HSE06-D3(BJ)": 0.2, "rev-vdW-DF2": 2.2, "RPBE": 1.4}, "spread_in_decades": 2.0}, {"celsius": 400, "log10_per_second": {"r²SCAN+rVV10": 2.5, "HSE06-D3(BJ)": 2.1, "rev-vdW-DF2": 3.7, "RPBE": 3.1}, "spread_in_decades": 1.6}, {"celsius": 500, "log10_per_second": {"r²SCAN+rVV10": 3.8, "HSE06-D3(BJ)": 3.5, "rev-vdW-DF2": 4.9, "RPBE": 4.3}, "spread_in_decades": 1.4}]}]}, "states": {"about": "All of these are r²SCAN+rVV10's, unless a key names another method. An atom's number is its place in the cell, and a bonded neighbour is any atom within about 1.3 times the sum of the covalent radii, which at a saddle can be a mere contact. Energies count from the surface before the step, with any arriving gas far away. An imaginary wavenumber is from DFT's curvature along a direction that the optimiser's model gave, so its size is a lower limit. Stiff vibrations are the harmonic ones above 1300 cm⁻¹, of the atoms around the reacting bonds alone. Bader's charges are left out where their basins were doubtful, and on a slab with covalent bonds between like atoms, where their signs can mislead. Löwdin's are on another scale, and are too positive by the electrons that their orbitals miss, as their mean shows. A slab's gap and edges are those of the whole thin slab at its k-points, surface states and underside included, so they aren't the material's own. Those points omit Γ, so they can overstate even the slab's gap, and serve only to compare states. Where a molecule has no bound empty level, its LUMO is a state of its box. The dipole is the whole cell's, and is positive where its positive end is on top.", "in_order": [{"state": "the surface before the step", "is": "a minimum", "bonded_neighbours_Å": {"Ge11": "Ge27 2.44, Ge23 2.44, Ge12 2.53", "Ge12": "Ge24 2.53, Ge28 2.53, Ge11 2.53"}, "loewdin_charges_e": {"Ge11": 0.2, "Ge12": -0.09, "mean of all atoms": 0.03}, "gap_eV": {"r²SCAN+rVV10": 0.72, "HSE06-D3(BJ)": 1.07}, "band_edges_from_the_vacuum_eV": {"r²SCAN+rVV10": {"highest_filled": -5.14, "lowest_empty": -4.41}, "HSE06-D3(BJ)": {"highest_filled": -5.23, "lowest_empty": -4.15}}, "dipole_e_Å": -0.1}, {"state": "the arriving gas", "is": "a molecule of H₂O", "lengths_Å": {"O145–H146": 0.96}, "stiff_vibrations_per_cm": [1642, 3812, 3915], "bonded_neighbours_Å": {"O145": "H146 0.96, H147 0.96", "H146": "O145 0.96"}, "loewdin_charges_e": {"O145": -0.73, "H146": 0.43, "mean of all atoms": 0.04}, "homo_lumo_gap_eV": {"r²SCAN+rVV10": 7.22, "HSE06-D3(BJ)": 7.97}}, {"state": "the path's start", "is": "a minimum", "energy_eV": -0.65, "lengths_Å": {"O145–Ge11": 2.21, "H146–Ge12": 3.2, "O145–H146": 0.97}, "stiff_vibrations_per_cm": [1618, 3617, 3756], "bonded_neighbours_Å": {"Ge11": "O145 2.21, Ge23 2.46, Ge27 2.46, Ge12 2.55", "Ge12": "Ge24 2.52, Ge28 2.52, Ge11 2.55", "O145": "H146 0.97, H147 0.97, Ge11 2.21", "H146": "O145 0.97"}, "loewdin_charges_e": {"Ge11": 0.28, "Ge12": -0.17, "O145": -0.59, "H146": 0.44, "mean of all atoms": 0.03}, "gap_eV": {"r²SCAN+rVV10": 0.74, "HSE06-D3(BJ)": 1.1}, "dipole_e_Å": 0.24}, {"state": "the saddle", "is": "a saddle", "energy_eV": 0.14, "lengths_Å": {"O145–Ge11": 1.95, "H146–Ge12": 1.76, "O145–H146": 1.39}, "angles_deg": {"H146–O145–Ge11": 87, "O145–H146–Ge12": 131}, "imaginary_wavenumber_per_cm": 1239, "stiff_vibrations_per_cm": [3745], "bonded_neighbours_Å": {"Ge11": "O145 1.95, Ge23 2.45, Ge27 2.45, Ge12 2.49", "Ge12": "H146 1.76, Ge24 2.46, Ge28 2.46, Ge11 2.49", "O145": "H147 0.97, Ge11 1.95", "H146": "Ge12 1.76"}, "loewdin_charges_e": {"Ge11": 0.37, "Ge12": -0.1, "O145": -0.64, "H146": 0.19, "mean of all atoms": 0.03}, "gap_eV": {"r²SCAN+rVV10": 0.76, "HSE06-D3(BJ)": 1.11}, "dipole_e_Å": -0.01}, {"state": "the path's end", "is": "a minimum", "energy_eV": -1.27, "lengths_Å": {"O145–Ge11": 1.8, "H146–Ge12": 1.54, "O145–H146": 3.74}, "stiff_vibrations_per_cm": [2052, 3809], "bonded_neighbours_Å": {"Ge11": "O145 1.80, Ge27 2.46, Ge23 2.47, Ge12 2.52", "Ge12": "H146 1.54, Ge24 2.45, Ge28 2.46, Ge11 2.52", "O145": "H147 0.96, Ge11 1.80", "H146": "Ge12 1.54"}, "loewdin_charges_e": {"Ge11": 0.51, "Ge12": 0.08, "O145": -0.71, "H146": -0.01, "mean of all atoms": 0.03}, "gap_eV": {"r²SCAN+rVV10": 0.75, "HSE06-D3(BJ)": 1.1}, "dipole_e_Å": -0.11}]}, "structures": {"about": "Positions in Å of the reacting groups and the atoms that hold them, with the vacuum along +z. The slab is periodic in its plane, so two bonded atoms may be printed a cell apart. The minima and saddles are r²SCAN+rVV10's.", "the path's start": "Ge11 8.92 7.98 15.02; Ge12 11.37 7.99 15.73; Ge23 8.12 5.88 14.04; Ge24 11.90 6.14 14.11; Ge27 8.09 10.13 14.15; Ge28 11.90 9.87 14.13; O145 8.12 7.59 17.04; H146 8.84 7.75 17.67; H147 7.97 6.63 17.06", "the saddle": "Ge11 8.79 7.99 15.06; Ge12 11.26 8.00 15.42; Ge23 8.09 5.84 14.11; Ge24 11.92 6.05 14.09; Ge27 8.08 10.15 14.14; Ge28 11.92 9.96 14.10; O145 8.88 7.98 17.01; H146 10.25 7.94 16.87; H147 8.55 7.16 17.40", "the path's end": "Ge11 8.65 8.00 15.26; Ge12 11.17 8.00 15.33; Ge23 8.11 5.89 14.11; Ge24 11.91 6.03 14.07; Ge27 8.10 10.11 14.13; Ge28 11.91 9.98 14.07; O145 8.02 8.09 16.94; H146 11.75 8.00 16.75; H147 8.03 7.23 17.37"}, "run_times": ["relaxations with the learned potential PET-MAD and D3(BJ) (144 atoms): 27 s on 8 vCPUs (AMD EPYC).", "r²SCAN+rVV10 relaxation in our DFT code, with the learned potential PET-MAD choosing the steps, 4 runs (144 to 147 atoms): 76 to 209 s each on 16 vCPUs (AMD EPYC).", "r²SCAN+rVV10 single point in our DFT code, with a search for lower electronic states, 7 runs (144 to 147 atoms): 153 to 903 s each on 16 vCPUs (AMD EPYC, AMD EPYC 9R45, Intel Xeon).", "search for the step's paths with the learned potential PET-MAD and D3(BJ), 2 runs (147 to 161 atoms): 995 to 3,243 s each on 16 vCPUs (AMD EPYC).", "r²SCAN+rVV10 relaxation of a molecule in our DFT code, with the learned potential PET-MAD choosing the steps (3 atoms): 17 s on 8 vCPUs (AMD EPYC).", "r²SCAN+rVV10 single point of a molecule in our DFT code, with a search for lower electronic states (3 atoms): 13 s on 8 vCPUs (AMD EPYC).", "r²SCAN+rVV10 search for saddles and their ends in our DFT code, with the learned potential PET-MAD choosing the steps (147 atoms): 2,364 s on 16 vCPUs (Intel Xeon).", "rev-vdW-DF2 single point of a molecule in our DFT code, with a search for lower electronic states (3 atoms): 9 s on 8 vCPUs (AMD EPYC).", "RPBE single point of a molecule in our DFT code, with a search for lower electronic states (3 atoms): 5 s on 8 vCPUs (AMD EPYC).", "HSE06-D3(BJ) single point of a molecule in our DFT code, with a search for lower electronic states (3 atoms): 10 s on 8 vCPUs (AMD EPYC).", "rev-vdW-DF2 single point in our DFT code, with a search for lower electronic states (144 atoms): 185 s on 16 vCPUs (AMD EPYC).", "RPBE single point in our DFT code, with a search for lower electronic states (144 atoms): 286 s on 16 vCPUs (Intel Xeon).", "HSE06-D3(BJ) single point in our DFT code, with a search for lower electronic states (144 atoms): 44 s on one H100.", "rev-vdW-DF2 single points on 3 structures in our DFT code, with a search for lower electronic states (147 atoms): 682 s on 16 vCPUs (AMD EPYC).", "RPBE single points on 3 structures in our DFT code, with a search for lower electronic states (147 atoms): 689 s on 16 vCPUs (AMD EPYC).", "HSE06-D3(BJ) single points on 3 structures in our DFT code, with a search for lower electronic states (147 atoms): 130 s on one H100.", "r²SCAN+rVV10 force constants by finite differences in our DFT code, 4 runs (144 to 147 atoms): 1,342 to 1,982 s each on 16 vCPUs (AMD EPYC, Intel Xeon).", "r²SCAN+rVV10 force constants by finite differences in our DFT code (3 atoms): 33 s on 8 vCPUs (AMD EPYC)."]}